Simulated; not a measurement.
{"series": "Films of ZrSi2 (C49) with diffuse faces", "what_changes": "the face and the current's direction", "about": "These values are gathered from the members' own records, and the series may have further members that aren't given here. A pair of members is compared in the methods that have both. The methods disagree on it if two put it in opposite orders, each by more than any stated margin, and it's otherwise too close to tell if one is within that margin. Signs are counted likewise. A percentage is null where the mean size is within the margin. Agreement between methods doesn't show that they're right.", "quantities": [{"quantity": "the resistivity at 10 nm and 295 K, in µΩ cm", "methods_and_checks": ["Plane-wave PAW DFT, on perfect crystals, each at its functional's own 0 K lattice. Each film or square line is a flawless single crystal at 295 K, with the bulk's bands, and with walls that are assumed to scatter every electron diffusely. Grain boundaries, liners, surface states and confinement are left out, so the narrowest widths only show that model's limit. It's solved in the relaxation-time approximation, in which each state takes the transport time of the nearest patch of the Fermi surface in the bulk's full Boltzmann solution for scattering by phonons. A mean is over 192 evenly spread orientations, as for long grains in series. This model passed its lab check on elemental metals' films. With diffuse faces the main method differed from 16 measured rises in resistivity of thin single-crystal films, of 6 elemental metals and nearly all from one laboratory, by 39% on average (12 too low), where our limit for passing is 50%, and gave about half of the one magnet's. It differed from 12 less certain values by a factor of 1.5 on average. An earlier study of this model missed a stricter limit on more films. Lines are unchecked. No compound has a firm check. The indices count a conventional cell whose a, b and c are 3.69, 14.87 and 3.67 Å."], "members": [{"member": "(001), with the current along [100]", "r²SCAN": 29.5, "PBEsol": 28.6, "RPBE": 30.8, "r²SCAN with spin–orbit coupling": 29.7}, {"member": "(001), with the current at right angles to [100]", "r²SCAN": 56.5, "PBEsol": 55.1, "RPBE": 61.7, "r²SCAN with spin–orbit coupling": 56.9}, {"member": "(100), with the current along [001]", "r²SCAN": 22.6, "PBEsol": 21.2, "RPBE": 23.4, "r²SCAN with spin–orbit coupling": 22.7}, {"member": "(100), with the current at right angles to [001]", "r²SCAN": 53.7, "PBEsol": 50.1, "RPBE": 58.1, "r²SCAN with spin–orbit coupling": 54.0}, {"member": "(010), with the current along [001]", "r²SCAN": 16.8, "PBEsol": 16.7, "RPBE": 17.7, "r²SCAN with spin–orbit coupling": 16.8}, {"member": "(010), with the current at right angles to [001]", "r²SCAN": 19.3, "PBEsol": 18.7, "RPBE": 20.5, "r²SCAN with spin–orbit coupling": 19.5}, {"member": "(110), with the current along [001]", "r²SCAN": 22.4, "PBEsol": 21.1, "RPBE": 23.2, "r²SCAN with spin–orbit coupling": 22.5}, {"member": "(110), with the current at right angles to [001]", "r²SCAN": 52.9, "PBEsol": 49.0, "RPBE": 57.0, "r²SCAN with spin–orbit coupling": 53.2}, {"member": "(101), with the current along [10-1]", "r²SCAN": 21.8, "PBEsol": 22.1, "RPBE": 23.0, "r²SCAN with spin–orbit coupling": 21.9}, {"member": "(101), with the current at right angles to [10-1]", "r²SCAN": 55.9, "PBEsol": 54.2, "RPBE": 60.8, "r²SCAN with spin–orbit coupling": 56.2}, {"member": "(011), with the current along [100]", "r²SCAN": 29.4, "PBEsol": 28.4, "RPBE": 30.6, "r²SCAN with spin–orbit coupling": 29.5}, {"member": "(011), with the current at right angles to [100]", "r²SCAN": 55.3, "PBEsol": 53.5, "RPBE": 59.9, "r²SCAN with spin–orbit coupling": 55.6}, {"member": "(111), with the current along [10-1]", "r²SCAN": 21.7, "PBEsol": 22.0, "RPBE": 22.9, "r²SCAN with spin–orbit coupling": 21.9}, {"member": "(111), with the current at right angles to [10-1]", "r²SCAN": 55.0, "PBEsol": 53.2, "RPBE": 59.7, "r²SCAN with spin–orbit coupling": 55.3}], "agreement": {"margin": 0.3, "all methods": {"on_each_member's_sign": {"agree": 14, "disagree": 0}, "on_each_pair's_order": {"agree": 83, "disagree": 4, "too_close_to_tell": 4}}, "PBEsol against r²SCAN": {"on_each_member's_sign": {"agree": 14, "disagree": 0}, "on_each_pair's_order": {"agree": 83, "disagree": 4, "too_close_to_tell": 4}, "mean_difference": -1.35, "mean_absolute_difference_as_percent_of_the_mean_size": 3.9, "mean_absolute_difference_in_changes_between_members_as_percent_of_their_mean_size": 7.4}, "RPBE against r²SCAN": {"on_each_member's_sign": {"agree": 14, "disagree": 0}, "on_each_pair's_order": {"agree": 85, "disagree": 0, "too_close_to_tell": 6}, "mean_difference": 2.61, "mean_absolute_difference_as_percent_of_the_mean_size": 7.1, "mean_absolute_difference_in_changes_between_members_as_percent_of_their_mean_size": 10.9}, "r²SCAN with spin–orbit coupling against r²SCAN": {"on_each_member's_sign": {"agree": 14, "disagree": 0}, "on_each_pair's_order": {"agree": 87, "disagree": 0, "too_close_to_tell": 4}, "mean_difference": 0.207, "mean_absolute_difference_as_percent_of_the_mean_size": 0.6, "mean_absolute_difference_in_changes_between_members_as_percent_of_their_mean_size": 0.7}}}]}